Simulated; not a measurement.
{"formula": "CuH", "space_group": "P6_3mc", "property": "relaxed structure and ground state", "method": {"name": "vdW-DF3-opt2", "program": "VASP 6.6.1", "in_general": "The crystal is relaxed with density functional theory in VASP, a plane-wave PAW code, using vdW-DF3-opt2, a nonlocal van der Waals functional, with spin. DFT starts from a learned potential's guess (PET-MAD or PET-OMat) where that lies near the starting structure, and from the starting structure too where the guess goes far. A few collinear magnetic orders are tried wherever a moment survives, and the relaxation keeps the starting symmetry unless such an order lowers it. All this is at 0 K, for perfectly ordered crystals, without zero-point energy, spin–orbit coupling or a Hubbard U. VASP gives the energies, forces and stresses, and our own optimiser moves the atoms and the cell, with the stress corrected for the finite cutoff."}, "structure": {"cell": {"a": 2.844, "c": 4.568}, "sites": [["Cu", "2b", "1/3", "2/3", 0], ["H", "2b", "1/3", "2/3", 0.3799]], "relaxed_in": "vdW-DF3-opt2", "starting_structure": "a measured one from the Crystallography Open Database", "before_relaxation": {"space_group": "P6_3mc", "cell": {"a": 2.893, "c": 4.614}, "sites": [["Cu", "2b", "1/3", "2/3", 0], ["H", "2b", "1/3", "2/3", 0.385]]}}, "values": {"volume_Å3_per_atom": 8.0, "density_g_per_cm3": 6.7, "formation_energy_eV_per_atom": 0.125, "band_gap_eV": 0.55, "least_direct_gap_eV": 1.58, "magnetic_order": "none"}, "measured": ["Measured at an unlisted temperature: a = 2.893 Å and c = 4.614 Å (Wyckoff, Crystal Structures, volume 1, 1963; COD 9008866). The relaxed volume is 4.3% smaller. In the measured cell, the relaxed fractional coordinates put every atom within 0.02 Å of its measured place."], "notes_on_the_results": {"notes": ["Relaxed CuH: space group P6_3mc, 4 atoms in the primitive cell, 8.00 Å³ per atom, 6.70 g/cm³", "Neighbours: Cu has 4 H (3 at 1.73 and 1 at 1.74 Å) and 12 Cu (6 at 2.81 and 6 at 2.84 Å) [CuH₄ tetrahedron]. H has 4 Cu (3 at 1.73 and 1 at 1.74 Å).", "Formation energy: 0.125 eV per atom, from fcc Cu (space group Fm-3m) and H₂ molecules.", "Magnetism: no moments survive from a start with parallel spins.", "Band gap (vdW-DF3-opt2): 0.55 eV, indirect, from a point near k = (0.24, 0.24, 0) to Γ. The least direct gap is 1.58 eV, at a point near k = (0.33, 0.32, 0). Here k is in the reciprocal axes of the conventional cell."]}, "run_times": {"this_calculation": ["VASP, vdW-DF3-opt2 single point, 3 runs (4 atoms): from 14 s (196 k-points, spin-polarised, light settings) to 20 s (864 k-points) on 16 vCPUs, summing to 53 s.", "The learned potential PET-OMat, finite-difference Hessian to precondition DFT's relaxation (4 atoms): 9 s on 4 vCPUs (AMD EPYC).", "VASP, vdW-DF3-opt2 relaxation (4 atoms, 405 k-points, 4 steps): 56 s on 16 vCPUs (Intel Xeon).", "VASP, vdW-DF3-opt2 single point with band energies, 3 runs (4 atoms, 847 k-points): from 18 s (bands at 14 k-points) to 46 s (bands at 383 k-points) on 16 vCPUs (Intel Xeon), summing to 85 s.", "Together these used 52 vCPU-minutes."]}}